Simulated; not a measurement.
{"formula": "InAlSb2", "space_group": "P-4m2", "property": "orbital make-up of the electronic states", "method": {"name": "r²SCAN+rVV10, with Löwdin's projections of the states", "program": "our DFT code", "known_error": "In our tests on 61 crystals, our DFT code and VASP agreed within 0.05 eV on a centre and 1 point on a share nine times in ten, but another choice of orbitals often changes a share by 10 to 60% of itself, and typically moves a centre by 0.1 eV, or by 0.3 for an early metal's d and 0.7 for a metal's p."}, "notes": ["Our DFT code projects the states on free atoms' orbitals, made orthogonal by Löwdin's method, and our own script averages over energy, so counts and shares are approximate.", "A shell's centre is the mean energy of the middle 80% of its filled states, over all its element's atoms, and its marks are the means around their 10% and 90% points. Its count includes its share of the bonds, so a formally empty shell has one too.", "Energies are from the valence-band top, and states are counted down to −17 eV. A shell may have gaps between its marks, so its centre is a mean and needn't be a level. Weight in a distant band can pull a mark far out, and the centre too.", "The shares of the highest filled and the lowest empty state are means over any states that are degenerate with them. Those within 0.3 eV can differ, since a flatter band nearby can outweigh that state.", "The rest of the states lies in shells that aren't named, such as most elements' outer s, or in no orbital, as between the atoms.", "These states are calculated without spin–orbit coupling, which would split In 5p and Sb 5p.", "The remaining notes are on the crystal's structure and ground state.", "Without spin–orbit coupling, a narrow gap in r²SCAN+rVV10 of a compound of Sb, Te, Hg or Tl can be too wide as well as too narrow.", "With spin–orbit coupling a gap in r²SCAN+rVV10 is usually too narrow, so it needn't be nearer the real one than the gap without."], "structure": {"cell": {"a": 4.476, "c": 6.34}, "sites": [["In", "1a", 0, 0, 0], ["Al", "1c", 0.5, 0.5, 0.5], ["Sb", "2g", 0, 0.5, 0.2669]], "relaxed_in": "r²SCAN+rVV10", "starting_structure": "a calculated one from the Materials Project"}, "values": {"filled_shells": {"In 5s": {"electrons_per_atom": 1.1, "centre_eV": -5.93, "lower_mark_eV": -10.1, "upper_mark_eV": -3.3}, "In 5p": {"electrons_per_atom": 1.9, "centre_eV": null, "lower_mark_eV": null, "upper_mark_eV": -1.0}, "Al 3p": {"electrons_per_atom": 1.9, "centre_eV": null, "lower_mark_eV": null, "upper_mark_eV": -1.4}, "Sb 5s": {"electrons_per_atom": 1.4, "centre_eV": -9.44, "lower_mark_eV": -10.5, "upper_mark_eV": -6.1}, "Sb 5p": {"electrons_per_atom": 3.6, "centre_eV": -2.61, "lower_mark_eV": -5.5, "upper_mark_eV": -0.9}}, "shares_within_0.3_eV_of_the_valence_band_top_percent": {"Sb 5p": 81, "In 5p": 12, "Al 3p": 5, "the rest": 2}, "shares_within_0.3_eV_of_the_conduction_band_bottom_percent": {"In 5s": 33, "Sb 5p": 27, "Sb 5s": 13, "Al 3p": 9, "In 5p": 7, "the rest": 11}, "shares_of_the_highest_filled_state_percent": {"Sb 5p": 85, "In 5p": 9, "Al 3p": 3, "the rest": 2}, "shares_of_the_lowest_empty_state_percent": {"In 5s": 39, "Sb 5s": 23, "Al 3p": 17, "Sb 5p": 14, "In 5p": 4, "the rest": 3}}, "ground_state": {"method": "r²SCAN+rVV10", "program": "our DFT code", "energy_above_hull_meV_per_atom": 8, "magnetic_order": "none"}, "notes_on_the_results": {"notes": ["Part of In 5p lies far down, among the s bands, which pull its lower mark down to −9.6 eV, and can pull its centre too, which comes out at −3.46 eV, so neither is given as a value.", "Part of Al 3p lies far down, among the s bands, which pull its lower mark down to −9.6 eV, and can pull its centre too, which comes out at −3.83 eV, so neither is given as a value.", "The remaining notes are on the crystal's structure and ground state.", "The crystal lies 8 meV per atom above another structure of this formula, one from Alexandria in space group I-42d."]}, "run_times": {"this_property": ["Our DFT code, r²SCAN+rVV10 single point with density of states (4 atoms, 144 k-points, 1,521-point k-mesh for the density of states): 17 s on 4 vCPUs (AMD EPYC)."]}}